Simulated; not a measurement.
{"material": "amorphous B₀.₈Al₀.₂O₁.₅ on monolayer WS₂", "family": "amorphous insulators on monolayer channels", "design": {"channel": "WS2", "host": "B", "guest": "Al", "share": 0.2, "nitrogen": 0}, "what": "one cell of amorphous B₀.₈Al₀.₂O₁.₅", "formula": "Al10B40O75", "method": "Quenched from the melt with the learned potential PET-MAD, which also gave the vibrations, and relaxed with its cell in r²SCAN (our DFT code). The gap with vibrations is from one snapshot, so its difference from the gap at rest is noisy. A gap is at Γ. It passes over one filled level for every 20 anions, and up to as many empty ones that are spread over fewer than ten atoms. The optical permittivity is from r²SCAN in VASP.", "check_against_measurements": {"summary": "This method failed its check, against 20 barriers for holes by photoemission on MoS₂ and WS₂ of one or more layers. A change of insulator was 1.31 eV off (root mean square), where 0.5 was allowed and predicting no change gives 1.28. The values were 1.0 eV off, and the worst, one each of TiO₂ and ZnO, 2.5 eV. Three changes of channel on silica were 0.95 eV off, against 0.57. Six conduction edges by internal photoemission were from 0.4 eV too low to 1.4 eV too high. These figures are from before hydrogen was tethered to the anions in the melt. The channel's gap, which the barrier for electrons subtracts, is unchecked, as are the density, the permittivity and the bonds.", "properties": {}}, "caveats": ["By our own rule, a cell is partly crystallised if its cations' strongest Bragg peak is over half a perfect crystal's. Glassy ones have 0.15 to 0.4 of it, and some lie between.", "The hybrid's gaps of these glasses can miss those of real films by about 2 eV either way. Silica's is 9.9 eV against a measured 8.9 (Afanas'ev and Stesmans, 2000)."], "quench_ps": 14.1, "partly_crystallised": false, "density_g_cm3": 1.815, "optical_permittivity_zz": 2.056, "gap_ev": {"r2scan": 5.912, "hse06": 6.995, "dielectric_dependent_pbe0": 10.139, "dielectric_dependent_pbe0_with_vibrations": 9.694}, "cations": {"Al": {"anions_around": 4.2, "median_bond_angstrom": 1.779}, "B": {"anions_around": 3.125, "median_bond_angstrom": 1.374}}, "largest_force_left_ev_angstrom": 0.048, "structure_from_learned_potential": {"lattice_angstrom": [[11.976, 0.0, 0.0], [0.0, 11.976, 0.0], [0.0, 0.0, 11.976]], "sites_fractional": [["B", 0.4998, 0.6125, 0.5328], ["O", 0.387, 0.9193, 0.9779], ["O", 0.6934, 0.9681, 0.3416], ["O", 0.8355, 0.6195, 0.1177], ["B", 0.4149, 0.6456, 0.9366], ["Al", 0.7016, 0.2948, 0.3805], ["O", 0.6429, 0.2474, 0.8795], ["B", 0.4273, 0.19, 0.6333], ["B", 0.3155, 0.3184, 0.3498], ["B", 0.6271, 0.0644, 0.3047], ["B", 0.716, 0.222, 0.7974], ["O", 0.9979, 0.06, 0.261], ["O", 0.7059, 0.2753, 0.6975], ["O", 0.1092, 0.4892, 0.8386], ["O", 0.9491, 0.3948, 0.7667], ["B", 0.1332, 0.0362, 0.4927], ["B", 0.1297, 0.1236, 0.032], ["O", 0.7445, 0.6585, 0.8653], ["B", 0.0955, 0.5254, 0.3908], ["B", 0.8525, 0.4312, 0.719], ["O", 0.4025, 0.7517, 0.8783], ["B", 0.967, 0.1237, 0.1719], ["O", 0.1137, 0.8185, 0.0797], ["O", 0.0114, 0.6818, 0.1813], ["O", 0.4374, 0.5303, 0.586], ["O", 0.038, 0.0003, 0.4444], ["O", 0.6831, 0.2988, 0.063], ["B", 0.4638, 0.8198, 0.5824], ["O", 0.0122, 0.4964, 0.4604], ["O", 0.3463, 0.2485, 0.4348], ["B", 0.3553, 0.5387, 0.6604], ["O", 0.6086, 0.9854, 0.7577], ["O", 0.0399, 0.3034, 0.2258], ["B", 0.7253, 0.3327, 0.6042], ["O", 0.4044, 0.8444, 0.6729], ["O", 0.1833, 0.7095, 0.8459], ["O", 0.4354, 0.4852, 0.1724], ["O", 0.9036, 0.9914, 0.8806], ["O", 0.6389, 0.0961, 0.1828], ["B", 0.8243, 0.0753, 0.8928], ["B", 0.0351, 0.8138, 0.0], ["O", 0.1538, 0.6246, 0.3961], ["O", 0.3286, 0.1406, 0.5949], ["B", 0.7517, 0.0529, 0.4264], ["B", 0.9469, 0.6823, 0.7148], ["B", 0.6166, 0.8844, 0.8048], ["B", 0.3272, 0.335, 0.7396], ["Al", 0.5249, 0.5067, 0.0631], ["Al", 0.2295, 0.5651, 0.8242], ["B", 0.2268, 0.6486, 0.3095], ["O", 0.5086, 0.0543, 0.298], ["O", 0.1448, 0.1907, 0.9387], ["O", 0.3279, 0.6017, 0.2923], ["O", 0.9416, 0.75, 0.0079], ["O", 0.822, 0.4157, 0.1522], ["O", 0.6792, 0.1457, 0.3829], ["Al", 0.8737, 0.46, 0.4669], ["O", 0.8275, 0.3995, 0.6054], ["O", 0.5978, 0.5786, 0.4899], ["B", 0.1372, 0.9532, 0.687], ["Al", 0.659, 0.8778, 0.4565], ["O", 0.6986, 0.745, 0.443], ["O", 0.5403, 0.3975, 0.9651], ["O", 0.3347, 0.138, 0.8992], ["O", 0.7863, 0.5687, 0.4404], ["Al", 0.7389, 0.1646, 0.0987], ["Al", 0.9002, 0.3259, 0.2372], ["O", 0.4481, 0.1032, 0.1059], ["B", 0.9271, 0.6813, 0.1026], ["B", 0.3773, 0.5004, 0.2653], ["O", 0.6765, 0.8038, 0.7468], ["O", 0.2478, 0.2882, 0.8034], ["O", 0.6567, 0.3393, 0.2534], ["O", 0.0193, 0.1249, 0.073], ["B", 0.752, 0.723, 0.7705], ["O", 0.5664, 0.8621, 0.9051], ["B", 0.0193, 0.4857, 0.7757], ["O", 0.1908, 0.8649, 0.7415], ["B", 0.0003, 0.9598, 0.8384], ["B", 0.7859, 0.5204, 0.0818], ["O", 0.0589, 0.8712, 0.8966], ["B", 0.5163, 0.0849, 0.1873], ["B", 0.1324, 0.3488, 0.2708], ["O", 0.371, 0.4156, 0.3435], ["O", 0.665, 0.3331, 0.5127], ["B", 0.696, 0.6323, 0.4568], ["O", 0.302, 0.6334, 0.698], ["Al", 0.595, 0.0215, 0.6202], ["Al", 0.3443, 0.0526, 0.017], ["O", 0.418, 0.2883, 0.6917], ["B", 0.9647, 0.046, 0.3695], ["O", 0.7965, 0.4938, 0.966], ["B", 0.6984, 0.3875, 0.1587], ["O", 0.1927, 0.1226, 0.4505], ["O", 0.505, 0.6352, 0.0001], ["O", 0.197, 0.7325, 0.2353], ["O", 0.5369, 0.9017, 0.5399], ["B", 0.1077, 0.7443, 0.169], ["O", 0.2101, 0.0599, 0.0753], ["O", 0.1316, 0.4578, 0.3049], ["B", 0.4557, 0.8515, 0.9264], ["O", 0.3378, 0.5659, 0.9196], ["O", 0.0192, 0.7667, 0.7343], ["O", 0.4622, 0.7203, 0.5266], ["O", 0.7712, 0.4892, 0.7706], ["B", 0.2453, 0.2023, 0.8812], ["O", 0.2281, 0.2883, 0.2809], ["O", 0.9805, 0.574, 0.7084], ["O", 0.5256, 0.1438, 0.6108], ["Al", 0.3112, 0.7707, 0.7572], ["O", 0.3083, 0.4507, 0.721], ["O", 0.7168, 0.0025, 0.5314], ["B", 0.6176, 0.319, 0.9645], ["O", 0.8377, 0.7103, 0.6959], ["O", 0.8629, 0.1879, 0.1814], ["O", 0.7991, 0.1434, 0.8044], ["O", 0.7755, 0.0806, 0.9922], ["B", 0.7718, 0.5478, 0.8712], ["O", 0.8467, 0.3426, 0.3749], ["B", 0.1123, 0.7881, 0.8012], ["B", 0.2893, 0.1689, 0.4926], ["O", 0.6654, 0.4989, 0.121], ["O", 0.0499, 0.001, 0.7443], ["O", 0.8632, 0.0745, 0.4092], ["O", 0.1707, 0.9791, 0.5851]]}, "structure_after_r2scan": {"lattice_angstrom": [[11.741, 0.349, 0.463], [0.349, 12.295, 0.256], [0.463, 0.256, 12.092]], "sites_fractional": [["B", 0.5441, 0.6187, 0.5763], ["O", 0.4274, 0.9164, 0.973], ["O", 0.7117, 0.9713, 0.3512], ["O", 0.8158, 0.6081, 0.1056], ["B", 0.3814, 0.6479, 0.9584], ["Al", 0.699, 0.2886, 0.3862], ["O", 0.6236, 0.2604, 0.8966], ["B", 0.4401, 0.1898, 0.6324], ["B", 0.2834, 0.3572, 0.3712], ["B", 0.6368, 0.0649, 0.3168], ["B", 0.6857, 0.2386, 0.8009], ["O", 0.0139, 0.0662, 0.2608], ["O", 0.6722, 0.3035, 0.7089], ["O", 0.1106, 0.4817, 0.8183], ["O", 0.9817, 0.4181, 0.6952], ["B", 0.1466, 0.057, 0.4975], ["B", 0.1459, 0.1044, 0.028], ["O", 0.7532, 0.632, 0.8478], ["B", 0.0763, 0.5217, 0.3619], ["B", 0.8678, 0.4244, 0.6952], ["O", 0.3742, 0.7531, 0.8962], ["B", 0.9761, 0.1184, 0.1685], ["O", 0.0601, 0.836, 0.066], ["O", 0.9729, 0.69, 0.1689], ["O", 0.4855, 0.5343, 0.629], ["O", 0.0597, 0.0221, 0.4445], ["O", 0.6712, 0.3009, 0.0749], ["B", 0.4796, 0.8163, 0.5996], ["O", 0.0195, 0.4625, 0.4431], ["O", 0.3245, 0.2928, 0.4558], ["B", 0.3861, 0.5392, 0.6903], ["O", 0.6201, 0.9554, 0.767], ["O", 0.0472, 0.306, 0.2081], ["B", 0.71, 0.3397, 0.608], ["O", 0.4072, 0.8395, 0.6862], ["O", 0.1612, 0.7073, 0.8381], ["O", 0.4167, 0.4864, 0.2035], ["O", 0.8705, 0.9926, 0.855], ["O", 0.651, 0.0967, 0.1943], ["B", 0.801, 0.0851, 0.8789], ["B", 0.9972, 0.8145, 0.9821], ["O", 0.1069, 0.6264, 0.3707], ["O", 0.3471, 0.1496, 0.5867], ["B", 0.7616, 0.0523, 0.4323], ["B", 0.9764, 0.6719, 0.6832], ["B", 0.6363, 0.8496, 0.7958], ["B", 0.3486, 0.3371, 0.7496], ["Al", 0.5032, 0.5101, 0.0857], ["Al", 0.2218, 0.5653, 0.8318], ["B", 0.1801, 0.6709, 0.2891], ["O", 0.5173, 0.0502, 0.3147], ["O", 0.1642, 0.1707, 0.9337], ["O", 0.2895, 0.6328, 0.2644], ["O", 0.9162, 0.7402, 0.9888], ["O", 0.8112, 0.4089, 0.1525], ["O", 0.6803, 0.1429, 0.3928], ["Al", 0.8762, 0.4411, 0.4542], ["O", 0.8212, 0.3894, 0.5974], ["O", 0.656, 0.5955, 0.5525], ["B", 0.1347, 0.9531, 0.6767], ["Al", 0.6836, 0.8765, 0.4668], ["O", 0.7355, 0.7481, 0.4486], ["O", 0.5188, 0.4045, 0.9918], ["O", 0.3688, 0.1389, 0.9128], ["O", 0.809, 0.5649, 0.4233], ["Al", 0.744, 0.1713, 0.1016], ["Al", 0.902, 0.3206, 0.2266], ["O", 0.4625, 0.0777, 0.1207], ["B", 0.8993, 0.6767, 0.0881], ["B", 0.3376, 0.5277, 0.2771], ["O", 0.7212, 0.7897, 0.7327], ["O", 0.2725, 0.2878, 0.8199], ["O", 0.6454, 0.3374, 0.2664], ["O", 0.0294, 0.11, 0.0676], ["B", 0.777, 0.6923, 0.7526], ["O", 0.5682, 0.7972, 0.8744], ["B", 0.052, 0.4943, 0.7287], ["O", 0.1803, 0.859, 0.7297], ["B", 0.9739, 0.9582, 0.8176], ["B", 0.7713, 0.5107, 0.0799], ["O", 0.0275, 0.8678, 0.8767], ["B", 0.5274, 0.0743, 0.2021], ["B", 0.1246, 0.3642, 0.253], ["O", 0.304, 0.4649, 0.3705], ["O", 0.6586, 0.3338, 0.5156], ["B", 0.736, 0.6389, 0.4723], ["O", 0.3187, 0.6309, 0.7164], ["Al", 0.6078, 0.008, 0.6356], ["Al", 0.3718, 0.041, 0.0222], ["O", 0.4288, 0.2901, 0.6793], ["B", 0.9814, 0.0573, 0.3716], ["O", 0.7876, 0.4776, 0.9683], ["B", 0.6856, 0.3846, 0.1677], ["O", 0.1943, 0.1523, 0.468], ["O", 0.4692, 0.6353, 0.0217], ["O", 0.1432, 0.7605, 0.2253], ["O", 0.5547, 0.8953, 0.5562], ["B", 0.0583, 0.7624, 0.1572], ["O", 0.2277, 0.043, 0.0744], ["O", 0.1042, 0.4757, 0.2597], ["B", 0.4615, 0.8297, 0.9191], ["O", 0.305, 0.5743, 0.9427], ["O", 0.0047, 0.7692, 0.7192], ["O", 0.49, 0.7171, 0.5503], ["O", 0.7938, 0.4565, 0.7781], ["B", 0.2723, 0.1953, 0.8892], ["O", 0.2197, 0.3137, 0.2952], ["O", 0.0588, 0.5911, 0.6643], ["O", 0.5396, 0.1319, 0.6296], ["Al", 0.304, 0.7673, 0.7655], ["O", 0.3361, 0.4522, 0.7474], ["O", 0.7315, 0.9952, 0.5377], ["B", 0.6003, 0.3262, 0.9839], ["O", 0.8631, 0.6543, 0.6761], ["O", 0.8695, 0.1868, 0.1771], ["O", 0.7629, 0.1497, 0.7922], ["O", 0.7783, 0.103, 0.9858], ["B", 0.7804, 0.5235, 0.8672], ["O", 0.8452, 0.3324, 0.3673], ["B", 0.0933, 0.7867, 0.7864], ["B", 0.2887, 0.1971, 0.5035], ["O", 0.6487, 0.495, 0.1281], ["O", 0.0354, 0.9992, 0.7265], ["O", 0.873, 0.0794, 0.4129], ["O", 0.1864, 0.9903, 0.5826]]}, "run_times": ["r²SCAN and HSE06 on the channel in our DFT code, 2 runs (3 to 12 atoms): 22 to 28 s each on 16 vCPUs (AMD EPYC, Intel Xeon).", "melt, quench and vibrations of the glass with PET-MAD, 6 runs (125 atoms): 2,141 to 2,921 s each on 4 vCPUs (AMD EPYC).", "r²SCAN relaxation of the glass in our DFT code, 6 runs (125 atoms): 354 to 1,582 s each on 16 vCPUs (AMD EPYC, Intel Xeon).", "levels of the glass in our DFT code, once with HSE06 and twice with dielectric-dependent PBE0, 6 runs (125 atoms): 179 to 398 s each on 16 vCPUs (AMD EPYC, Intel Xeon).", "melt and quench of the film with PET-MAD, 16 runs (152 atoms): 2,791 to 3,656 s each on 4 vCPUs (AMD EPYC).", "relaxation of the sheet on the film with PET-MAD and D3, 16 runs (188 atoms): 478 to 703 s each on 4 vCPUs (AMD EPYC).", "r²SCAN+rVV10 relaxation of the stack in our DFT code, 16 runs (188 atoms): 52 to 246 s each on 16 vCPUs (AMD EPYC, Intel Xeon)."]}